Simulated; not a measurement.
{"formula": "La3NTeSe", "space_group": "P2_1/m", "property": "Bader charges", "method": {"name": "r²SCAN+rVV10, with Bader's analysis of the density", "program": "our DFT code", "known_error": "In our tests on over 100 crystals, our DFT code's and VASP's mean charges of an element differed by 0.01 e in the median, and by about 0.3 e at most, in perchlorates, where our DFT code's match a calculation with all the electrons."}, "notes": ["Sites are numbered by element in the order of the structure's list, and are given only where an element's atoms differ by 0.05 e or more.", "A Bader charge is not an oxidation state: in a salt it's usually smaller, and in an alloy it also counts how the atoms share the space.", "Our own script averages the atoms' charges, and gives any maximum of the density on a bond between two like atoms of a non-metal or metalloid to those atoms.", "Electrons between the atoms, as in an electride, count as an atom's unless the density has a maximum there.", "The values leave out spin–orbit coupling."], "structure": {"cell": {"a": 9.161, "b": 4.233, "c": 9.539, "beta": 99.8}, "sites": [["La", "2e", 0.0778, 0.25, 0.35], ["La", "2e", 0.3367, 0.25, 0.9893], ["La", "2e", 0.6139, 0.25, 0.3397], ["N", "2e", 0.5851, 0.25, 0.1007], ["Te", "2e", 0.671, 0.25, 0.7107], ["Se", "2e", 0.1544, 0.25, 0.67]], "relaxed_in": "r²SCAN+rVV10", "starting_structure": "a calculated one from the Alexandria database"}, "values": {"mean_charges_e": {"La": 1.57, "N": -1.67, "Te": -1.47, "Se": -1.55}, "charges_of_unlike_sites_e": {"La1": 1.37, "La2": 1.73, "La3": 1.6}, "mean_basin_volumes_Å3": {"La": 27.4, "N": 16.7, "Te": 47.5, "Se": 36.0}}, "ground_state": {"method": "r²SCAN+rVV10", "program": "our DFT code", "energy_above_hull_meV_per_atom": 76, "magnetic_order": "none"}, "run_times": {"this_property": ["Our DFT code, r²SCAN+rVV10 single point with Bader charges (12 atoms, 240 k-points): 19 s on 16 vCPUs (AMD EPYC)."]}}